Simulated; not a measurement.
{"formula": "Sr2NiPtN", "space_group": "P4/mmm", "property": "relaxed structure and formation energy", "method": {"name": "r²SCAN", "program": "our DFT code", "known_error": "On compounds other than oxides and halides in our tests, it missed measured formation enthalpies by 0.06 eV per atom and volumes by 1.6% on average. Its competing phases and elements may have used any of our builds. Put on one zero, their energies agreed within 0.13 meV per atom in nine of ten, but about one magnetic run in fifty ended in another state."}, "notes": ["A learned potential took the relaxation's first steps, and DFT finished it. No distortion of lower symmetry was looked for, except any that an order of spins or orbitals brings, so the crystal may be unstable against one.", "The values with spin–orbit coupling rest on a further run, with no atom moved. All the others leave it out. In our tests on six compounds, our DFT code and VASP differed by 0.01 eV per atom on average in the coupling's effect on the formation energy.", "The hull is built from a list of measured and predicted phases of these elements, in the same method. Most of those were relaxed by a learned potential and then loosely by DFT, which in a few left the potential's cell as it was.", "In our tests the cohesive energies of 22 transition metals missed by 0.4 eV per atom on average, and a compound carries its elements' errors in proportion.", "The states at the Fermi level are averaged over about 0.1 eV.", "Our list of phases has no other structure of this formula, so none was compared."], "structure": {"cell": {"a": 5.32, "c": 3.53}, "sites": [["Sr", "2e", 0, 0.5, 0.5], ["Ni", "1a", 0, 0, 0], ["Pt", "1c", 0.5, 0.5, 0], ["N", "1b", 0, 0, 0.5]], "relaxed_in": "r²SCAN", "before_relaxation": {"source": "a calculated one from the Alexandria database", "space_group": "P4/mmm", "cell": {"a": 5.349, "c": 3.572}, "sites": [["Sr", "2e", 0, 0.5, 0.5], ["Ni", "1a", 0, 0, 0], ["Pt", "1c", 0.5, 0.5, 0], ["N", "1b", 0, 0, 0.5]]}}, "values": {"formation_energy_eV_per_atom": -0.689, "energy_above_hull_meV_per_atom": 57, "cohesive_energy_eV_per_atom": 4.43, "band_gap_eV": 0.0, "states_at_fermi_level_per_eV_per_atom": 0.33, "unenhanced_sommerfeld_coefficient_mJ_per_K2_per_mol_of_atoms": 0.78, "density_g_per_cm3": 7.36, "volume_Å3_per_atom": 19.99, "magnetic_order": "none", "formation_energy_with_spin_orbit_eV_per_atom": -0.656, "band_gap_with_spin_orbit_eV": 0.0, "states_at_fermi_level_with_spin_orbit_per_eV_per_atom": 0.34, "dimensions_of_bonding": 3, "is_polar": false, "nearest_neighbours_Å": {"Ni–N": 1.77, "Sr–N": 2.66, "Sr–Pt": 3.19}, "neighbours": {"Sr": "2 N at 2.66 Å (180° apart), 4 Ni at 3.19 Å and 4 Pt at 3.19 Å", "Ni": "2 N at 1.77 Å (180° apart) and 8 Sr at 3.19 Å", "Pt": "8 Sr at 3.19 Å and 2 Pt at 3.53 Å", "N": "2 Ni at 1.77 Å (180° apart) and 4 Sr at 2.66 Å [NNi₂Sr₄ octahedron]"}, "shortest_distances_of_other_pairs_Å": {"Sr–Sr": 3.53, "Ni–Ni": 3.53, "Ni–Pt": 3.76}, "lowest_mixture_of_other_formulas": [{"formula": "SrNiN", "space_group": "Pnma", "share_of_atoms": 0.6, "formation_energy_eV_per_atom": -0.643, "structure_is_from": "the Materials Project"}, {"formula": "SrPt", "space_group": "P6_3/mmc", "share_of_atoms": 0.4, "formation_energy_eV_per_atom": -0.902, "structure_is_by_analogy": true}], "energy_above_that_mixture_meV_per_atom": 57}, "notes_on_the_results": {"notes": ["The formation energy is relative to fcc Sr (ferromagnetic in r²SCAN, unlike the real metal; the moments lower that metal by about 8 meV per Sr atom), ferromagnetic fcc Ni, fcc Pt and N₂ molecules.", "No lower state came from starting with parallel or opposed spins. The first, coarse run had moments, which died in the relaxation."]}, "run_times": {"relaxation_and_ground_state": ["The learned potential PET-OMat, first guess at the structure, which DFT may not use (5 atoms): 9 s on 4 vCPUs (AMD EPYC).", "Our DFT code, r²SCAN single point, 12 runs: from 6 s (5 atoms, 300 k-points, light settings) to 63 s (10 atoms, 160 k-points, spin-polarised, light settings) on 4 vCPUs (AMD EPYC), summing to 3.2 min.", "Our DFT code, r²SCAN relaxation, 2 runs (5 atoms, 350 k-points, spin-polarised, 5 steps): 18 to 20 s each on 4 vCPUs (AMD EPYC).", "Our DFT code, r²SCAN single point with band energies (5 atoms, 432 k-points, bands at 228 k-points): 15 s on 4 vCPUs (AMD EPYC).", "Our DFT code, r²SCAN single point with density of states (5 atoms, 250 k-points, 2,000-point k-mesh for the density of states): 14 s on 4 vCPUs (AMD EPYC).", "Our DFT code, r²SCAN+SOC single point with density of states (5 atoms, 250 k-points, 2,000-point k-mesh for the density of states): 12 s on 16 vCPUs (AMD EPYC).", "Together these used 21 vCPU-minutes."]}}